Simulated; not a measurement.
{"formula": "LaBi3", "space_group": "Cmcm", "property": "plasma frequency and Fermi velocity", "method": {"name": "r²SCAN+rVV10", "program": "The DFT code and BoltzTraP2 26.3.1", "known_error": "In our tests on 28 metals, its plasma frequencies missed the measured ones by 13% in the median and were mostly too high, most of all in the magnets Fe and FeSn, at 1.7 and 2.6 times the measured."}, "notes": ["BoltzTraP2 interpolated the bands from 6552 irreducible k-points. The sums over the Fermi surface are at 300 K, without spin–orbit coupling. The plasma frequency is Drude's, unscreened. All electrons are taken to have one mean free path λ, which isn't calculated. Correlations that make electrons heavier are left out."], "caution": "The crystal's structure or ground state is in some doubt; see the notes after the results.", "structure": {"cell": {"a": 4.668, "b": 23.738, "c": 4.679}, "sites": [["La", "4c", 0, 0.0726, 0.25], ["Bi", "4c", 0, 0.4462, 0.25], ["Bi", "4c", 0, 0.6822, 0.25], ["Bi", "4c", 0, 0.8177, 0.25]], "relaxed_in": "r²SCAN+rVV10", "starting_structure": "a calculated one from the Alexandria database"}, "values": {"plasma_frequency_eV": 5.53, "rms_fermi_velocity_1e5_m_per_s": 8.15, "resistivity_times_mean_free_path_1e-16_ohm_m2": 14.6, "lowest_plasma_frequency_eV": 4.17, "highest_plasma_frequency_eV": 6.41, "resistivity_times_mean_free_path_along_best_axis_1e-16_ohm_m2": 11.7, "resistivity_times_mean_free_path_along_worst_axis_1e-16_ohm_m2": 19.3}, "ground_state": {"method": "r²SCAN+rVV10", "program": "dft", "energy_above_hull_meV_per_atom": 75, "magnetic_order": "none"}, "notes_on_the_results": {"notes": ["The plasma frequency is 6.41 eV along c, 5.76 along a and 4.17 along b, with a root mean square of 5.53. On their own k-mesh, these sums have 0.57 states per eV and atom at the Fermi level.", "The resistivity times λ is 11.7 × 10⁻¹⁶ Ω m² along c, 14.8 along a and 19.3 along b, with a harmonic mean of 14.6.", "The remaining notes are on the crystal's structure and ground state.", "Another structure of this formula, one from the Materials Project in space group Pm-3m, lies 47 meV per atom below the crystal."]}, "run_times": {"this_property": ["r²SCAN+rVV10 single point with band energies, 14 runs (8 atoms, 243 k-points): from 7 s (bands at 68 k-points) to 64 s (bands at 2,184 k-points) on 16 vCPUs (Intel Xeon), summing to 7.8 min.", "BoltzTraP2, band interpolation and Boltzmann transport, 5 runs (8 atoms): from 6 s (6 bands, 68 irreducible k-points) to 41 s (7 bands, 2,498 irreducible k-points) on 4 vCPUs (Intel Xeon), summing to 75 s.", "BoltzTraP2, band interpolation and Boltzmann transport (8 atoms, 7 bands, 6,552 irreducible k-points): 2.2 min on 32 vCPUs (AMD EPYC).", "Together these used 3.3 vCPU-hours."]}}